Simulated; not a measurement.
{"stack_from_the_bottom_up": "CoSi(001) | 7 atomic planes of Ti-terminated TiN(111) | CoSi(001)", "subject": "The electrical resistance and the adhesion of a thin crystalline layer between two conductors, as at the floor of a via in a chip's wiring.", "series": ["Conductors on both sides of 7 atomic planes of Ti-terminated TiN(111) (what changes is the conductor, and with it the match of the lattices)", "Liners between two crystals of CoSi(001) (what changes is the liner, which is one sheet, a film of about 1 nm, or a few such films)"], "method": {"structure": "Plane-wave PAW r²SCAN in our DFT code, at 0 K, with a smooth cutoff centred on 510 eV and no spin–orbit coupling. The slab has 284 atoms and 95 Å², with vacuum beyond it and a dipole correction. Its crystals share one plane lattice, at which each bulk was relaxed along the normal. Each lead's outer planes keep that bulk's spacing, and the upper ones move as one block. The rest was relaxed with 10 k-points in the plane and 0.2 eV of Gaussian smearing, with spin. The candidate forms were ranked without spin, and only the lowest few were tried with it.", "search": "The learned potentials PET-MAD-XS and PET-MAD proposed forms, in 360 relaxations and short anneals. Those varied each crystal's translation and twin, and the number of each lead's atoms at its face (by whole formula units), which come from or go to its bulk. 2 of 2 independent searches ended within 0.01 J/m² of PET-MAD's lowest. r²SCAN relaxed 4 forms, and the lowest that kept both leads' crystals whole is given. The faces, their terminations and orientation, and the repeat were chosen, and not searched. The interfaces were kept sharp, so mixing and reaction weren't tried.", "resistance": "Landauer transmission at zero bias between two semi-infinite perfect crystals, from plane-wave PAW DFT in our DFT code, in r²SCAN, PBEsol and LDA, all on one structure. The junction's potential comes from a slab of 504 atoms, with about 15 Å or more of each crystal, k-points that span 38 Å or more, Fermi–Dirac occupations at 300 K and no search for lower electronic states. Each crystal's potential comes from a bulk run of its own. The plane waves fade out smoothly around 510 eV in r²SCAN, 480 eV in PBEsol and 510 eV in LDA. The conductance per area, G, is averaged over the electrons' energies at 300 K, with the atoms at rest, and is summed over 50 inequivalent k-points in r²SCAN, on a fixed mesh of 16×6. With G₁ and G₂ the perfect crystals' ballistic conductances, the specific resistance is 1/G − (1/G₁ + 1/G₂)/2, a formula that takes the arriving electrons' directions to be randomised. G is both spins' sum, as if they mixed freely in the crystals. 1 fΩ m² is 10⁻¹⁵ Ω m².", "adhesion": "The work of adhesion parts two materials. A bare lead is left with a perfect, pure face, for which any atoms come from or go to its bulk, and a film stays on its other side. Each half keeps the stack's plane lattice, and was shaken and relaxed by r²SCAN, with no search for reconstructions. The energies are single points with 18 k-points and 0.15 eV of smearing, extrapolated to none, each with a search for lower electronic states, which tries other magnetic orders in r²SCAN only. PBEsol and RPBE use r²SCAN's structures, scaled evenly to their own mean volume of the two leads."}, "checks_and_errors": {"resistance": "This method missed its lab check. On sharp joins of 27 pairs of elemental metals, the main method differed from the resistances measured in cold, mostly sputtered multilayers by a factor of 1.8 on average, with 16 too high, and several off by over threefold. A magnet counted by a quarter of the sum of its two spins' resistances. Without the 4 pairs that mix most in those samples the mean factor was 1.6. Where two pairs' measurements differ by over 75%, it ordered them rightly 83% of the time. Through a layer of h-BN it was many orders of magnitude under the one measurement, whose transferred sheet may not have been in clean contact. We found no usable measurement for a conducting liner, a residue or a compound's join. As a second code, SIESTA with TBtrans repeated 88 of our smaller junctions in PBEsol, on the same structures and by the same formula. Of those, 53 had a liner or residue, and 81 were drawn at random. It gave no result on 2 more. It hadn't finished 2 more. Our DFT code's whole resistance differed from SIESTA's by a median 1.9%, and by at most 17%.", "adhesion": "Works of adhesion missed our lab check, on 12 similar pairs, nearly all with Cu. Clean cells at 0 K differed from the measurements, most of which were made hot, by 99% of their size on average (10 too high).", "our_tests_of_these_stacks": "In 12 stacks, longer leads with refined k-points moved the resistance by under 4%, but by 9% through graphene. In eight, denser k-points moved the work by under 1%. Relaxing 4 Å more of each lead moved the work by up to 3%, and the resistance by up to 4% in six joins and by 5, 9 and 21% through three crystalline films. In 11 such stacks drawn at random, a search of twice the effort from another seed found a form over 0.01 J/m² lower once, by 0.08 J/m². The match matters more: Mo(001) | TiN(001) | Mo(001) had about three times the resistance and twice the adhesion with Mo[100] along TiN[110], atom for atom, as with their cube axes aligned, at 8:9 cells. ", "limits": "The film has no vacancies or grain boundaries, and its atoms are at rest, so it lacks a real film's own resistivity, and its resistance needn't rise with its thickness. A real liner is often amorphous, off its formula or oxidised. A small repeat has no widely spaced misfit dislocations, and fixes the crystals' orientation and strain."}, "layers_in_r²SCAN": {"lower CoSi": {"crystal": "B20", "surface_cells": 5, "principal_strains_in_the_plane_percent": [0.1, -1.1], "strain_along_the_normal_percent": 0.4}, "TiN": {"crystal": "rock salt", "surface_cells": 12, "principal_strains_in_the_plane_percent": [2.4, -0.2], "height_from_its_lowest_atom_to_its_highest_A": 7.49, "mean_and_largest_distance_of_an_atom_from_its_crystal's_site_A": [0.09, 0.22], "least_angle_between_its_closest_rows_of_metal_or_Si_atoms_and_those_of_the_crystal_below_deg": 7}, "upper CoSi": {"crystal": "B20", "surface_cells": 5, "principal_strains_in_the_plane_percent": [0.1, -1.1], "strain_along_the_normal_percent": 0.4, "least_angle_between_its_closest_rows_of_metal_or_Si_atoms_and_those_of_the_crystal_below_deg": 7}, "atoms_added_to_the_lower_and_the_upper_lead's_perfect_face": [0, 0]}, "resistance": {"by_method": {"r²SCAN": {"specific_resistance_fOhm_m2": 58.9, "conductance_per_fOhm_m2": 0.01341, "perfect_crystal's_ballistic_conductance_per_fOhm_m2": 0.064, "percent_of_channels_reflected": 79.1, "specific_resistance_by_spin_fOhm_m2": {"up": 113, "down": 128}, "change_in_the_resistance_on_every_other_k_point_percent": -3.3}, "PBEsol": {"specific_resistance_fOhm_m2": 44.6, "conductance_per_fOhm_m2": 0.01716, "perfect_crystal's_ballistic_conductance_per_fOhm_m2": 0.073, "percent_of_channels_reflected": 76.5, "specific_resistance_by_spin_fOhm_m2": {"up": 94.6, "down": 94.4}, "program's_estimate_of_the_k_sum's_error_in_the_conductance_percent": 1.0}}, "range_across_methods_as_percent_of_their_mean": 29.5, "what_it_adds_to_a_via_of_10_by_10_nm_in_r²SCAN_ohm": 589, "spin": "r²SCAN's resistance is with spin, and with moments of up to 0.8 μB at or near the film. Without spin the same structure has 50.8 fΩ m² (14% less), though that slab has about 15 Å of each crystal, k-points that span 57 Å and Fermi–Dirac occupations at 300 K. PBEsol and LDA lost those moments, which may be an artefact of r²SCAN, so the value without spin is the one to compare across methods.", "r²SCAN_without_spin": {"specific_resistance_fOhm_m2": 50.8, "conductance_per_fOhm_m2": 0.01506, "perfect_crystal's_ballistic_conductance_per_fOhm_m2": 0.064, "percent_of_channels_reflected": 76.5, "program's_estimate_of_the_k_sum's_error_in_the_conductance_percent": 0.9, "doubts": ["Some of these results are doubtful; see the notes after them."], "notes_on_the_results": {"doubts": ["In r²SCAN: a crystal's potential in the slab strays from its bulk's by over 0.15 eV somewhere, so the slab may be too short.", "In r²SCAN: a crystal has few channels. "]}}}, "adhesion": {"lower CoSi | TiN": {"work_of_adhesion_J_m2": {"r²SCAN": 3.92, "PBEsol": 4.22, "RPBE": 3.44}, "work_functions_of_the_parted_faces_in_r²SCAN_eV": {"lower half": 4.63, "upper half": 4.54}}, "TiN | upper CoSi": {"work_of_adhesion_J_m2": {"r²SCAN": 3.91, "PBEsol": 4.21, "RPBE": 3.43}, "work_functions_of_the_parted_faces_in_r²SCAN_eV": {"lower half": 4.53, "upper half": 4.61}}}, "other_low_forms": [{"r²SCAN_energy_over_the_given_form_J_m2": 0.037, "r²SCAN_specific_resistance_fOhm_m2": 61.1, "doubts": ["In r²SCAN: the program recommends a higher cutoff, though in four stacks with CoSi one that was 1.6 times as high changed PBEsol's resistance by under 0.3%.", "Some of these results are doubtful; see the notes after them."], "notes_on_the_results": {"doubts": ["In r²SCAN: a crystal's potential in the slab strays from its bulk's by over 0.15 eV somewhere, so the slab may be too short.", "In r²SCAN: a crystal has few channels. "]}}], "with_copper_for_comparison": {"Cu(111) | 7 atomic planes of Ti-terminated TiN(111) | Cu(111)": {"specific_resistance_fOhm_m2": {"r²SCAN": 3.88, "PBEsol": 3.66, "LAK": 4.08}, "work_of_adhesion_J_m2": {"r²SCAN": 3.7, "PBEsol": 3.89, "RPBE": 3.01}}}, "bonds_and_charges_in_r²SCAN": {"lower CoSi | TiN": {"spacing_of_the_two_first_layers_A": 2.05, "their_ranges_of_heights_A": [0.26, 0.29], "pairs_of_the_two_materials": {"Si-N": {"shortest_A": 3.28}, "Si-Ti": {"shortest_A": 2.39, "within_3.07_A": {"per_nm2": 18.9, "mean_A": 2.72}}, "Co-N": {"shortest_A": 3.17}, "Co-Ti": {"shortest_A": 2.31, "within_3.3_A": {"per_nm2": 21.0, "mean_A": 2.84}}}, "atoms_at_the_interface": {"lower CoSi": {"Co": {"atoms": 5, "mean_bader_charge_e": -0.97, "mean_hirshfeld_moment_muB": 0.08}, "Si": {"atoms": 5, "mean_bader_charge_e": -0.08, "mean_hirshfeld_moment_muB": 0.01}}, "TiN": {"Ti": {"atoms": 12, "mean_bader_charge_e": 1.46, "mean_hirshfeld_moment_muB": -0.01}}}}, "TiN | upper CoSi": {"spacing_of_the_two_first_layers_A": 2.05, "their_ranges_of_heights_A": [0.31, 0.24], "pairs_of_the_two_materials": {"N-Si": {"shortest_A": 3.27}, "N-Co": {"shortest_A": 3.18}, "Ti-Si": {"shortest_A": 2.38, "within_3.07_A": {"per_nm2": 17.9, "mean_A": 2.71}}, "Ti-Co": {"shortest_A": 2.3, "within_3.3_A": {"per_nm2": 24.2, "mean_A": 2.89}}}, "atoms_at_the_interface": {"TiN": {"Ti": {"atoms": 12, "mean_bader_charge_e": 1.46, "mean_hirshfeld_moment_muB": 0.01}}, "upper CoSi": {"Co": {"atoms": 5, "mean_bader_charge_e": -0.97, "mean_hirshfeld_moment_muB": -0.06}, "Si": {"atoms": 5, "mean_bader_charge_e": -0.08, "mean_hirshfeld_moment_muB": 0.0}}}}, "the leads' deeper relaxed planes": {"lower CoSi": {"Co": {"atoms": 20, "mean_bader_charge_e": -0.52, "mean_hirshfeld_moment_muB": 0.02}, "Si": {"atoms": 20, "mean_bader_charge_e": 0.53, "mean_hirshfeld_moment_muB": 0.0}}, "upper CoSi": {"Co": {"atoms": 20, "mean_bader_charge_e": -0.52, "mean_hirshfeld_moment_muB": 0.05}, "Si": {"atoms": 20, "mean_bader_charge_e": 0.53, "mean_hirshfeld_moment_muB": 0.0}}}, "net_bader_charge_e_per_nm2": {"lower CoSi": -6.5, "TiN": 12.9, "upper CoSi": -6.5}}, "notes": ["In r²SCAN, PBEsol and LDA: a crystal's potential in the slab strays from its bulk's by over 0.15 eV somewhere, so the slab may be too short.", "In r²SCAN, PBEsol and LDA: a crystal has few channels. ", "In r²SCAN, PBEsol and LDA: the program recommends a higher cutoff, though in four stacks with CoSi one that was 1.6 times as high changed PBEsol's resistance by under 0.3%.", "In PBEsol and LDA: some or all of the moments that the run started with faded.", "The largest moment between the leads is 0.8 μB in r²SCAN, 0.0 μB in PBEsol and 0.0 μB in LDA.", "r²SCAN found moments of up to 1.1 μB in the stack, 1.1 μB in the lower half of cut 1, 1.1 μB in the upper half of cut 1, 1.1 μB in the lower half of cut 2 and 1.1 μB in the upper half of cut 2, counting the slab's far faces.", "RPBE found moments of up to 0.6 μB in the stack, 0.6 μB in the lower half of cut 1, 0.6 μB in the upper half of cut 1, 0.6 μB in the lower half of cut 2 and 0.6 μB in the upper half of cut 2, counting the slab's far faces.", "PBEsol found moments of up to 0.6 μB in the upper half of cut 1 and 0.6 μB in the lower half of cut 2, counting the slab's far faces."], "structure": {"about": "The relaxed slab. Its first 40 atoms and its next 40 are perfect crystal, which the lower and the upper lead continue.", "cell_A": [[6.1268, 0.0, 0.0], [-3.0634, 15.5127, 0.0], [0.0, 0.0, 44.0]], "atoms_A": [["Co", 2.425, 11.765, 9.617], ["Co", -0.638, 8.663, 9.617], ["Co", 2.425, 5.56, 9.617], ["Co", 5.489, 2.458, 9.617], ["Co", -0.638, 14.868, 9.617], ["Si", 1.534, 13.896, 9.572], ["Si", -1.53, 10.794, 9.572], ["Si", 1.534, 7.691, 9.572], ["Si", 4.597, 4.589, 9.572], ["Si", 1.534, 1.486, 9.572], ["Si", -2.106, 13.315, 8.75], ["Si", 0.958, 10.213, 8.75], ["Si", 4.021, 7.11, 8.75], ["Si", 0.958, 4.007, 8.75], ["Si", 4.021, 0.905, 8.75], ["Co", 0.002, -0.002, 8.7], ["Co", 0.002, 12.408, 8.7], ["Co", 3.066, 9.305, 8.7], ["Co", 0.002, 6.203, 8.7], ["Co", 3.066, 3.1, 8.7], ["Co", 2.17, 13.311, 7.418], ["Co", -0.894, 10.209, 7.418], ["Co", 2.17, 7.106, 7.418], ["Co", 5.233, 4.003, 7.418], ["Co", 2.17, 0.901, 7.418], ["Si", 3.061, 11.18, 7.373], ["Si", -0.002, 8.078, 7.373], ["Si", 3.061, 4.975, 7.373], ["Si", -0.002, 1.873, 7.373], ["Si", -0.002, 14.283, 7.373], ["Si", -2.489, 14.864, 6.55], ["Si", 0.574, 11.761, 6.55], ["Si", 3.638, 8.659, 6.55], ["Si", 0.574, 5.556, 6.55], ["Si", 3.638, 2.454, 6.55], ["Co", -1.534, 12.669, 6.5], ["Co", 1.529, 9.566, 6.5], ["Co", 4.593, 6.463, 6.5], ["Co", 1.529, 3.361, 6.5], ["Co", 4.593, 0.258, 6.5], ["Co", 2.877, 9.104, 33.978], ["Co", -0.187, 12.207, 33.978], ["Co", 2.877, 15.309, 33.978], ["Co", 2.877, 2.899, 33.978], ["Co", -0.187, 6.002, 33.978], ["Si", 3.832, 6.909, 34.028], ["Si", 0.769, 10.011, 34.028], ["Si", -2.295, 13.114, 34.028], ["Si", 3.832, 0.704, 34.028], ["Si", 0.769, 3.806, 34.028], ["Si", -1.718, 10.592, 34.85], ["Si", 1.345, 13.695, 34.85], ["Si", 1.345, 1.285, 34.85], ["Si", 4.408, 4.387, 34.85], ["Si", 1.345, 7.49, 34.85], ["Co", -0.827, 8.462, 34.895], ["Co", 2.236, 11.564, 34.895], ["Co", -0.827, 14.667, 34.895], ["Co", 5.3, 2.256, 34.895], ["Co", 2.236, 5.359, 34.895], ["Co", 4.404, 6.262, 36.177], ["Co", 1.34, 9.365, 36.177], ["Co", -1.723, 12.467, 36.177], ["Co", 4.404, 0.057, 36.177], ["Co", 1.34, 3.16, 36.177], ["Si", 3.449, 8.458, 36.228], ["Si", 0.385, 11.56, 36.228], ["Si", -2.678, 14.663, 36.228], ["Si", 3.449, 2.252, 36.228], ["Si", 0.385, 5.355, 36.228], ["Si", -0.191, 7.876, 37.05], ["Si", 2.872, 10.979, 37.05], ["Si", -0.191, 14.081, 37.05], ["Si", -0.191, 1.671, 37.05], ["Si", 2.872, 4.774, 37.05], ["Co", -1.083, 10.007, 37.095], ["Co", 1.981, 13.11, 37.095], ["Co", 1.981, 0.7, 37.095], ["Co", 5.044, 3.802, 37.095], ["Co", 1.981, 6.905, 37.095], ["Co", 2.096, 13.289, 16.281], ["Co", -0.792, 9.991, 16.225], ["Co", 2.189, 7.058, 16.172], ["Co", 5.284, 3.976, 16.14], ["Co", 2.246, 1.064, 16.14], ["Si", 3.195, 11.034, 16.246], ["Si", -0.02, 7.851, 16.019], ["Si", 3.145, 4.909, 16.158], ["Si", -0.001, 1.783, 16.088], ["Si", 0.046, 14.478, 16.237], ["Si", -2.438, 14.866, 15.862], ["Si", 0.61, 11.708, 15.734], ["Si", 3.683, 8.617, 15.399], ["Si", 0.622, 5.518, 15.529], ["Si", 3.714, 2.51, 15.385], ["Co", -1.481, 12.648, 15.56], ["Co", 1.585, 9.538, 15.366], ["Co", 4.604, 6.389, 15.225], ["Co", 1.57, 3.38, 15.291], ["Co", 4.665, 0.245, 15.229], ["Co", 2.426, 11.752, 14.141], ["Co", -0.625, 8.643, 13.974], ["Co", 2.41, 5.55, 14.01], ["Co", 5.498, 2.446, 13.964], ["Co", -0.691, 14.889, 14.099], ["Si", 1.526, 13.866, 14.035], ["Si", -1.483, 10.81, 14.074], ["Si", 1.555, 7.695, 13.967], ["Si", 4.617, 4.58, 13.935], ["Si", 1.531, 1.5, 13.962], ["Si", -2.11, 13.301, 13.296], ["Si", 0.956, 10.237, 13.225], ["Si", 4.019, 7.107, 13.136], ["Si", 0.954, 4.017, 13.154], ["Si", 4.008, 0.892, 13.151], ["Co", 0.011, 0.012, 13.079], ["Co", -0.006, 12.413, 13.172], ["Co", 3.08, 9.352, 13.145], ["Co", 0.027, 6.218, 13.072], ["Co", 3.068, 3.124, 13.089], ["Co", 2.184, 13.3, 11.874], ["Co", -0.891, 10.215, 11.854], ["Co", 2.176, 7.11, 11.816], ["Co", 5.237, 3.992, 11.803], ["Co", 2.171, 0.874, 11.825], ["Si", 3.069, 11.194, 11.815], ["Si", 0.007, 8.088, 11.767], ["Si", 3.064, 4.978, 11.762], ["Si", 0.002, 1.861, 11.752], ["Si", -0.015, 14.257, 11.818], ["Si", -2.49, 14.83, 10.964], ["Si", 0.578, 11.766, 10.996], ["Si", 3.641, 8.677, 10.973], ["Si", 0.574, 5.555, 10.949], ["Si", 3.636, 2.441, 10.952], ["Co", -1.534, 12.659, 10.926], ["Co", 1.535, 9.58, 10.919], ["Co", 4.593, 6.468, 10.9], ["Co", 1.532, 3.356, 10.9], ["Co", 4.575, 0.229, 10.92], ["Ti", 0.325, 8.28, 18.347], ["Ti", 3.361, 8.283, 18.111], ["Ti", 4.866, 5.611, 18.088], ["Ti", 1.824, 5.637, 18.223], ["Ti", 3.345, 3.019, 18.069], ["Ti", 0.288, 2.991, 18.229], ["Ti", 1.809, 0.343, 18.285], ["Ti", 4.857, 0.322, 18.065], ["Ti", 3.371, 13.327, 18.288], ["Ti", 0.297, 13.288, 18.353], ["Ti", 1.759, 10.823, 18.272], ["Ti", -1.277, 10.824, 18.327], ["N", 0.266, 6.489, 19.296], ["N", 3.354, 6.496, 19.291], ["N", 4.87, 3.874, 19.282], ["N", 1.842, 3.866, 19.271], ["N", 3.357, 1.252, 19.305], ["N", 0.261, 1.246, 19.336], ["N", -1.242, 14.174, 19.445], ["N", 1.828, 14.195, 19.409], ["N", 3.312, 11.646, 19.468], ["N", 0.267, 11.619, 19.469], ["N", 1.871, 9.08, 19.36], ["N", -1.265, 9.084, 19.4], ["Ti", -1.244, 7.312, 20.513], ["Ti", 1.837, 7.336, 20.529], ["Ti", 3.36, 4.709, 20.475], ["Ti", 0.277, 4.741, 20.486], ["Ti", 1.822, 2.157, 20.514], ["Ti", 4.867, 2.117, 20.468], ["Ti", -2.793, 15.076, 20.598], ["Ti", 0.289, 15.061, 20.601], ["Ti", 1.812, 12.47, 20.633], ["Ti", -1.254, 12.494, 20.672], ["Ti", 0.294, 9.908, 20.624], ["Ti", 3.326, 9.895, 20.591], ["N", 4.882, 5.593, 21.722], ["N", 1.816, 5.59, 21.725], ["N", 3.351, 2.998, 21.727], ["N", 0.287, 2.996, 21.732], ["N", 1.811, 0.417, 21.814], ["N", 4.881, 0.426, 21.799], ["N", 3.343, 13.355, 21.876], ["N", 0.28, 13.354, 21.882], ["N", 1.814, 10.762, 21.874], ["N", -1.252, 10.758, 21.877], ["N", 0.282, 8.174, 21.806], ["N", 3.349, 8.18, 21.79], ["Ti", 3.334, 6.441, 22.972], ["Ti", 0.31, 6.458, 23.004], ["Ti", 1.814, 3.891, 22.977], ["Ti", 4.888, 3.853, 22.925], ["Ti", 0.294, 1.28, 23.022], ["Ti", 3.341, 1.286, 23.013], ["Ti", 1.808, 14.199, 23.1], ["Ti", -1.232, 14.237, 23.134], ["Ti", 0.271, 11.639, 23.129], ["Ti", 3.348, 11.608, 23.115], ["Ti", -1.251, 9.039, 23.075], ["Ti", 1.796, 9.022, 23.076], ["N", 3.354, 4.742, 24.128], ["N", 0.317, 4.714, 24.131], ["N", 1.803, 2.16, 24.207], ["N", 4.871, 2.178, 24.176], ["N", -2.758, 15.109, 24.265], ["N", 0.28, 15.107, 24.302], ["N", 1.793, 12.482, 24.338], ["N", -1.24, 12.469, 24.32], ["N", 0.277, 9.856, 24.307], ["N", 3.353, 9.865, 24.301], ["N", -1.226, 7.27, 24.186], ["N", 1.768, 7.271, 24.239], ["Ti", 1.866, 5.539, 25.378], ["Ti", 4.904, 5.534, 25.24], ["Ti", 0.268, 3.048, 25.326], ["Ti", 3.33, 3.081, 25.238], ["Ti", 4.889, 0.495, 25.346], ["Ti", 1.837, 0.516, 25.551], ["Ti", 0.278, 13.337, 25.501], ["Ti", 3.353, 13.346, 25.378], ["Ti", -1.246, 10.714, 25.507], ["Ti", 1.797, 10.707, 25.417], ["Ti", 3.319, 8.057, 25.248], ["Ti", 0.273, 8.064, 25.476], ["Co", 4.355, 6.432, 27.35], ["Co", 1.384, 9.331, 27.407], ["Co", -1.704, 12.439, 27.465], ["Co", 1.323, 15.358, 27.498], ["Co", 1.503, 3.085, 27.32], ["Si", 3.585, 8.591, 27.555], ["Si", 0.413, 11.525, 27.454], ["Si", -2.595, 14.633, 27.498], ["Si", 3.535, 1.958, 27.408], ["Si", 0.332, 5.395, 27.349], ["Si", -0.189, 7.89, 28.196], ["Si", 2.876, 10.949, 28.111], ["Si", -0.24, 13.994, 28.193], ["Si", -0.124, 1.551, 27.781], ["Si", 2.94, 4.725, 27.877], ["Co", -1.043, 10.037, 28.38], ["Co", 1.981, 13.036, 28.304], ["Co", 1.978, 0.633, 28.37], ["Co", 5.071, 3.702, 28.036], ["Co", 1.981, 6.876, 28.206], ["Co", 2.863, 9.118, 29.62], ["Co", -0.168, 12.203, 29.627], ["Co", 2.875, 15.331, 29.596], ["Co", 2.917, 2.91, 29.49], ["Co", -0.189, 5.985, 29.51], ["Si", 3.807, 6.904, 29.604], ["Si", 0.785, 10.005, 29.648], ["Si", -2.3, 13.105, 29.643], ["Si", 3.85, 0.703, 29.643], ["Si", 0.773, 3.774, 29.487], ["Si", -1.722, 10.596, 30.475], ["Si", 1.35, 13.711, 30.431], ["Si", 1.325, 1.306, 30.428], ["Si", 4.424, 4.381, 30.321], ["Si", 1.338, 7.478, 30.409], ["Co", -0.838, 8.446, 30.497], ["Co", 2.223, 11.564, 30.507], ["Co", -0.845, 14.662, 30.518], ["Co", 5.295, 2.278, 30.477], ["Co", 2.209, 5.34, 30.421], ["Co", 4.407, 6.229, 31.734], ["Co", 1.343, 9.352, 31.787], ["Co", -1.724, 12.466, 31.791], ["Co", 4.405, 0.062, 31.782], ["Co", 1.342, 3.167, 31.732], ["Si", 3.449, 8.438, 31.832], ["Si", 0.388, 11.553, 31.844], ["Si", -2.682, 14.667, 31.827], ["Si", 3.45, 2.267, 31.796], ["Si", 0.388, 5.34, 31.784], ["Si", -0.19, 7.861, 32.63], ["Si", 2.873, 10.979, 32.654], ["Si", -0.186, 14.086, 32.647], ["Si", -0.189, 1.68, 32.627], ["Si", 2.874, 4.765, 32.603], ["Co", -1.083, 9.996, 32.696], ["Co", 1.982, 13.116, 32.692], ["Co", 1.985, 0.715, 32.683], ["Co", 5.052, 3.803, 32.674], ["Co", 1.978, 6.884, 32.676]]}, "run_times": ["r²SCAN relaxation of a bulk crystal, in our DFT code, 2 runs (2 to 8 atoms): 5 to 12 s each on 8 vCPUs (AMD EPYC).", "r²SCAN relaxation of the bulk crystals on their common plane lattice, in our DFT code (8 atoms): 100 s on 16 vCPUs (AMD EPYC).", "search for the stack's forms with the learned potentials PET-MAD-XS and PET-MAD, 2 runs (284 atoms): 1,286 to 2,036 s each on 16 vCPUs (AMD EPYC, Intel Xeon).", "r²SCAN relaxation of the stack, in our DFT code, 5 runs (284 atoms): 53 to 356 s each on one H200.", "r²SCAN relaxation of the stack, in our DFT code (282 atoms): 46 s on one H100.", "r²SCAN single point of a strained bulk crystal, in our DFT code (8 atoms): 125 s on 16 vCPUs (AMD EPYC).", "r²SCAN single point, in our DFT code, 6 runs (100 to 284 atoms): 162 to 1,596 s each on one H100.", "r²SCAN single point, in our DFT code, 6 runs (100 to 284 atoms): 159 to 1,209 s each on one H200.", "r²SCAN relaxation of one of the parted halves, in our DFT code (100 atoms): 514 s on 16 vCPUs (Intel Xeon).", "r²SCAN single point, in our DFT code, in which at least one calculation stopped for want of memory: 5,040 s on 16 vCPUs (Intel Xeon).", "r²SCAN relaxation of one of the parted halves, in our DFT code, 3 runs (100 to 184 atoms): 26 to 68 s each on one H100.", "PBEsol relaxation of a bulk crystal, in our DFT code (8 atoms): 13 s on 16 vCPUs (AMD EPYC).", "PBEsol single point, in our DFT code (100 atoms): 533 s on 32 vCPUs (AMD EPYC).", "RPBE relaxation of a bulk crystal, in our DFT code (8 atoms): 17 s on 16 vCPUs (AMD EPYC).", "RPBE single point, in our DFT code (100 atoms): 872 s on 32 vCPUs (AMD EPYC).", "PBEsol single point, in our DFT code (184 atoms): 102 s on one H100.", "RPBE single point, in our DFT code (184 atoms): 112 s on one H100.", "PBEsol single point, in our DFT code, 3 runs (100 to 284 atoms): 34 to 109 s each on one H200.", "RPBE single point, in our DFT code, 3 runs (100 to 284 atoms): 33 to 111 s each on one H200.", "r²SCAN relaxation of one of the parted halves, in our DFT code, 4 runs (100 to 184 atoms): 12 to 64 s each on one H200.", "transmission in our DFT code, with no result as it passed its time limit, 3 runs: 7,204 s each on one H100.", "r²SCAN transmission in our DFT code, in which at least one calculation stopped for want of memory, 2 runs: 4 to 5 s each on 32 vCPUs (AMD EPYC 9755).", "r²SCAN transmission in our DFT code, 4 runs (504 atoms): 544 to 6,366 s each on one H100.", "PBEsol transmission in our DFT code, 2 runs (504 atoms): 2,994 to 6,366 s each on one H100.", "LDA transmission in our DFT code (504 atoms): 3,777 s on one H100.", "LDA transmission in our DFT code, in which at least one calculation stopped for want of memory: 3 s on 32 vCPUs (AMD EPYC 9755)."]}